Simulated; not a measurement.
{"formula": "SrCd2P2", "space_group": "P-3m1", "property": "infrared spectrum", "method": {"name": "r²SCAN, from the harmonic vibrations at Γ and the Born charges", "program": "dft", "known_error": "In our tests of r²SCAN on 200 measured infrared and Raman lines of 41 crystals, half of the frequencies were within 1.6% and nine in ten within 7%, soft ones worst, but no intensity was compared with a measurement."}, "notes": ["By symmetry, the optical modes are 2A1g + 2Eg, seen in Raman spectra alone; and 2A2u + 2Eu, seen in infrared spectra alone.", "Only a few kinds of bond are examined in naming a mode's motion, so it may also stretch others.", "The lines are at their harmonic, transverse frequencies. Stability away from Γ wasn't calculated. Intensities are areas, averaged over directions and for a mole of the formula as it's written. A relative one has the largest as 100, and is null where symmetry forbids the line. Brackets give the direction of the field that is absorbed. Only the main shares of the kinetic energy are given.", "The remaining notes are on the crystal's structure and ground state.", "The gap in r²SCAN is typically 20 to 30% too narrow, by our tests."], "structure": {"cell": {"a": 4.355, "c": 7.301}, "sites": [["Sr", "1a", 0, 0, 0], ["Cd", "2d", "1/3", "2/3", 0.3652], ["P", "2d", "1/3", "2/3", 0.7457]], "relaxed_in": "r²SCAN", "starting_structure": "a calculated one from the Materials Project"}, "values": {"infrared_active_lines": 4, "strongest_line_cm-1": 227, "its_intensity_km_per_mol": 1633, "total_intensity_km_per_mol": 2498, "highest_polar_longitudinal_frequency_cm-1": 293, "lines": [{"frequency_cm-1": 74, "symmetry": "Eg", "relative_intensity": null, "raman_active": true, "kinetic_energy": "Cd 86%"}, {"frequency_cm-1": 101, "symmetry": "A1g", "relative_intensity": null, "raman_active": true, "kinetic_energy": "Cd 100%"}, {"frequency_cm-1": 101, "symmetry": "Eu (⊥ c)", "relative_intensity": 0, "raman_active": false, "kinetic_energy": "Sr 73%, Cd 27%"}, {"frequency_cm-1": 149, "symmetry": "A2u (∥ c)", "relative_intensity": 9, "raman_active": false, "kinetic_energy": "Sr 77%, Cd 19%"}, {"frequency_cm-1": 175, "symmetry": "A2u (∥ c)", "relative_intensity": 44, "raman_active": false, "kinetic_energy": "P 79%, Cd 20%", "motion": "stretches Cd–P"}, {"frequency_cm-1": 227, "symmetry": "Eu (⊥ c)", "relative_intensity": 100, "raman_active": false, "kinetic_energy": "P 83%", "motion": "stretches Cd–P"}, {"frequency_cm-1": 240, "symmetry": "Eg", "relative_intensity": null, "raman_active": true, "kinetic_energy": "P 86%", "motion": "stretches Cd–P"}, {"frequency_cm-1": 259, "symmetry": "A1g", "relative_intensity": null, "raman_active": true, "kinetic_energy": "P 100%", "motion": "stretches Cd–P"}]}, "ground_state": {"method": "r²SCAN", "program": "dft", "energy_above_hull_meV_per_atom": 0, "magnetic_order": "none"}, "notes_on_the_results": {"notes": ["The Born charges, as means over directions and each element's atoms, are 2.65 for Sr, 1.97 for Cd and −3.30 for P. A line's dipole needn't follow from the mean Born charges, since their principal values run from 2.31 to 3.31 for Sr."]}, "run_times": {"this_property": ["r²SCAN DFPT Γ-point phonons, permittivity and Born charges with their ground state (5 atoms, 240 k-points, 1,536-point k-mesh for the density and further k-points of its own for the field's response): 28 s on 16 vCPUs (AMD EPYC)."]}}